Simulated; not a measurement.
{"fragment": "Ti(CH3)", "formula": "TiCH3", "face": "Ti₅Si₃(0001)", "about": "Part of a network of reactions for the thermal atomic layer deposition of Ti5Si3 on itself. The slab was cut from the crystal at rev-vdW-DF2's lattice (a = 7.444, c = 5.105 Å), and is 7.7 Å thick, with its lowest 53% of atoms held and Si and Ti outermost. In rev-vdW-DF2 it had the lowest surface energy of 13 endings of 3 low-index faces that aren't polar, each in its smallest cell, at chemical potentials midway between those of the film's equilibria with its two neighbouring solids. It's a magnet in rev-vdW-DF2, with up to 0.3 μB on an atom, and the learned potentials that proposed its structures take no spin. In rev-vdW-DF2's tests of this slab with Cl, CO and an adatom, a finer k-mesh than the energies' moved an energy of adsorption by up to 0.005 eV (0.2%), and more held layers by 0.08 eV (3.8%), where the percentages are of those energies' mean size. The moments lie in the slab's held underside, and the calculated crystal has none. They vary by a few μB a cell with the method and the k-mesh, at little cost in energy. r²SCAN+rVV10 would make the clean slab a stronger magnet, and 10 meV an atom lower than without spin, but that state isn't used.", "method": "Plane-wave PAW DFT. rev-vdW-DF2 made the structures and vibrations, from starts that learned potentials proposed, and r²SCAN+rVV10, optB88-vdW and RPBE are single points on those structures. optB88-vdW is close kin to rev-vdW-DF2, so their agreement shows little, and RPBE has no dispersion, so it binds large fragments too weakly. A star marks what is adsorbed. Each fragment is alone in its cell on a clean face, where a film that grows is crowded and rough. Energies are electronic, with no zero-point energy unless they say so. The slab is Ti54Si36, with its lowest 48 atoms held, in a cell of 1.44 nm² by 25 Å, with a dipole correction. Its k-mesh is 2×2 shifted for structures and 3×3 shifted for energies, which are extrapolated from a Gaussian smearing of 0.2 eV. Each energy had a search for lower electronic states. rev-vdW-DF2's also tested for a magnet, and the other methods have spin only where it found one. Free molecules and solids were relaxed in rev-vdW-DF2 too, in cells and meshes of their own, and each method has one cutoff for them and the slab. Atoms count as bonded within 1.22 times the sum of their covalent radii plus 0.1 Å, and hollows of different stacking aren't told apart. Wavenumbers are with the slab held still, so by the reduced mass the stretch of a bond to one of its atoms is too low, by up to about half where that atom is much the lighter.", "search": "The learned potential PET-MAD relaxed 40 starts, which were made by docking it at random sites. It then tried 16 changes to the lowest. Another learned potential relaxed 96 more starts. DFT relaxed 2 of the proposed structures.", "known_errors": ["Against 9 binding energies of H, O and small molecules on Ru, Rh and Ir, derived from measurements, the mean absolute error was 0.33 eV (29% of the mean size) in rev-vdW-DF2, 0.49 (43%) in r²SCAN+rVV10, 0.33 (29%) in optB88-vdW and 0.29 (25%) in RPBE. In rev-vdW-DF2, all of them were too strong. RPBE's error is mostly that of NH₃ and two alkanes, which it binds too weakly or not at all. In rev-vdW-DF2, 7 differences between them of over 0.2 eV (0.61 on average) were 25% off, and 100% had the right sign. So rev-vdW-DF2 missed our pass mark (0.2 eV and 25%, with differences under 50% off and 85% right in sign). Trends between faces are barely tested. No measured case had a halogen, a precursor or a large ligand, or was on Mo or a compound.", "In all 26 whole reactions that were checked against tabulated enthalpies (of metal halides, carbonyls and RuO₄), all four methods put the way from the gaseous precursor to the film too far uphill, by a mean 1.6 to 1.9 eV a molecule (47% to 57% of the mean size). Their spread doesn't show this error, and how it's shared among the steps is unknown.", "A random 75 early fragments were searched again, about three times as hard and from another seed. In rev-vdW-DF2 that found a state over 0.1 eV lower (3% of a mean formation energy) in 6 of them, by at most 0.8 eV. The larger ones among them had had about 50 to 65 starts on PET-MAD, where later ones have 112."], "formation_energy_eV": {"reaction": "Ti(solid) + CH4(g) → Ti(CH3)* + 0.5 H2(g)", "rev-vdW-DF2": -0.2, "r²SCAN+rVV10": -0.23, "optB88-vdW": -0.17, "RPBE": 0.2, "range": "0.43 eV, 215% of their mean size (0.06 eV without RPBE)", "signs": "differ, but only by RPBE's"}, "in_rev-vdW-DF2": {"bonded": "Ti to 3 Si and 4 Ti; C to 1 Ti", "bonds_to_the_slab_Å": {"Ti1–Ti(s)": [2.53, 2.85, 3.26, 3.28], "Ti1–Si(s)": [2.58, 2.59, 2.68], "C2–Ti(s)": [2.38]}, "own_bonds_Å": {"Ti1–C2": 2.19, "C2–H3": 1.11, "C2–H4": 1.11, "C2–H5": 1.11}, "bader_charge_e": "not given, as its basins were doubtful", "work_function_eV": {"clean": 4.54, "with_it": 4.18}, "d_band_centre_of_the_bonded_atoms_when_clean_eV": 1.02, "moment_of_the_cell_μB": {"clean": 2.07, "with_it": 0.09}, "largest_move_of_a_slab_atom_Å": 0.25, "wavenumbers_cm-1": "108 148 165 186 224 236 366 499 556 1155 1340 1369 2817 2878 2913", "poses_and_their_eV_above_it_on_the_structures_mesh": [["Ti to 3 Si and 4 Ti; C to 1 Ti", 0.0], ["Ti to 3 Si and 4 Ti", 0.31]], "structure_Å": "Ti1 0.00 0.00 1.24; C2 -0.20 -1.91 2.31; H3 0.78 -1.83 2.83; H4 -0.41 -3.00 2.27; H5 -0.99 -1.49 2.95; Ti(s) 0.04 0.18 -1.28; Ti(s) -2.13 2.03 -0.21; Ti(s) 2.69 1.12 -0.22; Ti(s) -0.45 -2.54 0.03; Si(s) -2.14 -0.63 -0.04; Si(s) 0.37 2.41 0.12; Si(s) 1.86 -1.26 -0.05"}, "doubts": ["Some of these results are doubtful; see the notes after them."], "notes_on_the_results": {"doubts": ["It has no spin in r²SCAN+rVV10, which would make the slab a stronger magnet. Its energy includes rev-vdW-DF2's change with spin less the clean slab's, of -0.05 eV.", "It had the program's warning on its electronic state: changed order, unconfirmed state."]}, "run_times": ["a search for a fragment's poses with the learned potential PET-MAD (95 atoms): 324 s on 16 vCPUs (AMD EPYC).", "relaxations with a learned potential, and not DFT (95 atoms): 15 s on one shared H100.", "rev-vdW-DF2 relaxation of a slab, 3 runs (90 to 95 atoms): 360 to 949 s each on 16 vCPUs (AMD EPYC).", "rev-vdW-DF2 single point on a slab, with a search for lower electronic states, 5 runs (90 to 95 atoms): 38 to 9,352 s each on 16 vCPUs (AMD EPYC, Intel Xeon).", "r²SCAN+rVV10 single point on a slab, with a search for lower electronic states, 2 runs (90 to 95 atoms): 334 to 443 s each on 16 vCPUs (Intel Xeon).", "optB88-vdW single point on a slab, with a search for lower electronic states, 2 runs (90 to 95 atoms): 889 to 996 s each on 16 vCPUs (AMD EPYC, Intel Xeon).", "RPBE single point on a slab, with a search for lower electronic states, 2 runs (90 to 95 atoms): 781 to 1,175 s each on 16 vCPUs (AMD EPYC).", "rev-vdW-DF2 force constants of an adsorbate by finite differences in the DFT code (95 atoms): 3,260 s on 16 vCPUs (Intel Xeon)."]}